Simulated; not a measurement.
{"formula": "Pb2Sb2O7", "space_group": "Ima2", "property": "band gap under pressure", "method": {"name": "r²SCAN, from cells of slightly less and more volume with the shape and atoms relaxed, at 0 K", "program": "dft", "known_error": "In our tests of r²SCAN on nine mostly stiff crystals without moments, the gap's dE/d ln V was on average 1.0 eV from the measured one and its dE/dP 7 meV per GPa, though a soft crystal's error per GPa can be many times that."}, "notes": ["The slopes leave out spin–orbit coupling, which can change them.", "The remaining notes are on the crystal's structure and ground state.", "The gap in r²SCAN is typically 20 to 30% too narrow, by our tests."], "caution": "Some of these results are doubtful; see the notes after them.", "values": {"gap_slope_with_pressure_meV_per_GPa": null, "gap_slope_with_log_volume_eV": null, "least_direct_gap_slope_with_log_volume_eV": -2.35, "hydrostatic_bulk_modulus_GPa": 126}, "structure": {"cell": {"a": 10.47, "b": 7.903, "c": 7.505}, "sites": [["Pb", "4a", 0, 0, 0], ["Pb", "4b", 0.25, 0.2072, 0.2797], ["Sb", "4a", 0, 0, 0.5134], ["Sb", "4b", 0.25, 0.7477, 0.2613], ["O", "4b", 0.25, 0.6587, 0.5122], ["O", "8c", 0.0891, 0.2136, 0.5063], ["O", "8c", 0.1159, 0.577, 0.2132], ["O", "8c", 0.1215, 0.572, 0.8142]], "relaxed_in": "r²SCAN", "starting_structure": "a calculated one from the Materials Project"}, "ground_state": {"method": "r²SCAN", "program": "dft", "energy_above_hull_meV_per_atom": 4, "band_gap_eV": 2.42, "band_gap_with_spin_orbit_eV": 2.36, "magnetic_order": "none"}, "notes_on_the_results": {"notes": ["With 2% less and more volume (steps of 0.02 in ln V), and the shape and atoms relaxed, the pressure changes by +2.67 and −2.38 GPa, which is a bulk modulus of 126 GPa. Each 1% of volume changes a by 0.30%, b by 0.43% and c by 0.27%.", "The r²SCAN gap changes by +40 meV when squeezed and by −67 meV when stretched. Those make no single slope, as the top of the valence bands moves to another k-point when stretched. The squeezed side alone gives a dE/d ln V of −1.98 eV and the stretched side −3.36, and neither counts as a result.", "The least direct gap changes by +47 meV when squeezed and by −47 meV when stretched, so its dE/d ln V is −2.35 eV and its dE/dP is 18.6 meV per GPa."]}, "run_times": {"this_property": ["r²SCAN relaxation in a fixed cell, 6 runs (22 atoms, 5×5×5 k-mesh): from 22 s (4 steps) to 31 s (6 steps) on 16 vCPUs (AMD EPYC), summing to 2.6 min.", "r²SCAN single point with band energies, 3 runs (22 atoms, 3×3×3 k-mesh): from 21 s (bands at 21 k-points) to 24 s (bands at 22 k-points) on 4 vCPUs (AMD EPYC), summing to 66 s.", "Together these used 47 vCPU-minutes."]}}